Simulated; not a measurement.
{"subject": "Diffusion of one Rh adatom on V(110)", "series": ["Adatoms on V(110), in which the adatom changes", "Rh adatoms on metals' bcc (110) faces, in which the substrate's metal changes"], "substrate": "The cell has V₆₄ and one adatom, in 10.25 × 10.25 Å at 109°, and is 21.7 Å high. It was cut from the bcc crystal (a = 2.959 Å in PBEsol), with close-packed rows along x, and its lowest 32 atoms are held. The clean slab was relaxed in each semilocal method, also from one random shake, which found nothing lower by over 0.02 eV. No other reconstruction was tried, whatever the real face does.", "method": {"PBEsol": "Plane-wave PAW in the DFT code, with a cutoff of 420 eV (the middle of a smooth one), 3 × 3 k-points centred on Γ, Gaussian smearing of 0.15 eV extrapolated to zero, and a dipole correction. Sites and saddles were run without spin, unless a test of each found a lower magnetic state. Each site and saddle is converged to 0.03 eV/Å on DFT's own forces, and each saddle's DFT curvature along its path is negative or nearly zero, unless a doubt says otherwise. Forces had an SCF tolerance of 1e-6 eV an atom, which is looser than the default. Each energy had the default, and the program's search for lower electronic states. In a magnetic slab that search keeps the order of the slab's moments.", "r²SCAN+rVV10": "Converged in the same way at its own lattice constant (+0.6%), with a cutoff of 450 eV. Its points began at PBEsol's, and it had no search of its own for other sites or paths.", "RPBE": "Converged in the same way at its own lattice constant (+2.1%), with a cutoff of 420 eV. Its points began at PBEsol's, and it had no search of its own for other sites or paths.", "search": "The learned potential PET-OMat-S v1.0.0 and then PET-OMAD-S v1.0.0, corrected to this case's 11 PBEsol points, proposed the structures. From 6 unlike places it found 1 site and traced 2 paths between sites, and 2 exchanges with one surface atom, of which DFT followed the lowest if it came within about 0.6 eV of the hops. Every energy here is DFT's, but which sites a saddle joins, and the stability of each point in other directions, rest on that corrected potential. An exchange that DFT didn't follow can still end far below the adatom's lowest site.", "left_out": "The energies have no zero-point or thermal part, and no spin–orbit coupling. The cell is neutral, and the surface has no defects but those named."}, "known_errors": ["Against 87 measured barriers on flat faces, mostly of metals, r²SCAN+rVV10's median error is 26% (0.08 eV), more often too high than too low, which misses our mark of 20%. Between cases that share an adatom or a substrate and differ by over 0.1 eV, it has the right order in 169 of 186 pairs, with a mean error of 47% of the mean difference. The measurements have errors too, and those of different laboratories sometimes differ severalfold. On the 67 that all three have, the median errors are 25% in r²SCAN+rVV10, 26% in PBEsol and 19% in RPBE.", "Against 26 measured adsorption energies of metal atoms, nearly all on metals, r²SCAN+rVV10's median error is 26% (0.53 eV; always guessing the measured median gives 15%), and it binds too strongly in 21. That misses our mark of 10%.", "A harder search from other starts, begun on another potential, was made for 24 random cases of this sort. It changed none of 31 barriers by over 0.03 eV, and 2 more had a value in only one of the searches. Rearranged structures are only met by chance, and it met one over 0.1 eV below the usual search's lowest in 1 of those cases. In one its lowest site was 1.6 eV (20%) higher.", "In 15 random cases on flat metals, two more layers with a finer k-mesh and more vacuum changed barriers by a mean of 0.01 eV (2% of their mean size) and at most 0.03 eV, and adsorption energies by a mean of 0.04 eV (1% or less of their mean size) and at most 0.14 eV. In 1 case the larger cell gave no barrier. In one more the two cells' lowest sites were unlike structures, 2.8 eV apart.", "In 11 random cases on flat metals, a wider cell changed barriers by a mean of 0.01 eV (3% of their mean size) and at most 0.07 eV, and adsorption energies by a mean of 0.04 eV (1% of their mean size) and at most 0.11 eV. In one more the two cells' lowest sites were unlike structures, 1.1 eV apart."], "meanings": "An adsorption energy is from the clean slab and the free atom, and is negative where the atom binds. A barrier for hopping is the highest saddle on the lowest route that was found from the adatom's lowest site to a copy of it, less that site's energy. A structure counts as rearranged, and not as a site, if an atom of the slab has left its place, or if the adatom lies over 2 Å below where it would touch the slab from above (by covalent radii).", "doubts": ["Some of these results are doubtful; see the notes after them."], "energies_eV": {"barrier for hopping, in the easiest direction": {"PBEsol": 0.382, "r²SCAN+rVV10": 0.353, "RPBE": 0.372}, "adsorption energy": {"PBEsol": -7.247, "r²SCAN+rVV10": -6.295, "RPBE": -5.96}}, "agreement_between_methods": ["The barrier for hopping spans 0.029 eV among these 3 methods, or 8% of their mean size.", "The adsorption energy spans 1.287 eV among these 3 methods, or 20% of their mean size.", "They agree on the sign of each energy that more than one of them gives."], "rates_per_second": {"about": "At 25, 100, 250 and 400 °C, for crossing one copy of that saddle from the site that its barrier counts from, by transition-state theory with no tunnelling or recrossing. Every method takes PBEsol's prefactors, which treat the adatom alone, on a held slab, as a quantum harmonic oscillator. The prefactors haven't been checked against measurements, and an error of 0.1 eV in a barrier changes a rate 49-fold at 25 °C and 5.6-fold at 400 °C.", "hopping, in the easiest direction": {"prefactor": "1.7e12, 1.7e12, 1.7e12, 1.7e12 (from vibrations of 1.6, 3.5 and 6.4 THz at the site, and 3.3 and 6.4 THz across the saddle)", "PBEsol": "5.9e5, 1.2e7, 3.5e8, 2.3e9", "r²SCAN+rVV10": "1.8e6, 2.9e7, 6.7e8, 3.9e9", "RPBE": "8.8e5, 1.6e7, 4.4e8, 2.8e9", "fastest_over_slowest": "3.1, 2.5, 1.9, 1.6"}}, "routes_in_PBEsol": {"barrier for hopping, in the easiest direction": "Routes of this height span the whole plane. On the corrected potential one of them has 1 move, of 2.6 Å, and advances by (-0.8, 2.4) Å."}, "sites_and_saddles_in_PBEsol": {"lowest site": {"place": "a long bridge (the lattice's own site)", "nearest_neighbours_A": "2 V at 2.29, 2 V at 2.65", "height_over_the_clean_slab's_outermost_atom_A": 1.72, "most_displaced_atom_of_the_slab": "V, by 0.09 Å", "adatom's_Bader_charge_e": -0.86, "adatom's_Hirshfeld_moment_muB": 0.0, "change_in_the_work_function_eV": -0.23, "atoms_around_the_adatom_A": "Rh 0.00 0.00 0.00; V -0.87 -1.23 -1.73; V 0.87 1.23 -1.73; V -1.70 1.20 -1.63; V 1.70 -1.20 -1.63; V 0.00 0.00 -3.74; V -3.42 -1.17 -1.71; V -0.04 3.62 -1.71; V 0.04 -3.62 -1.71; V 3.43 1.17 -1.71"}, "saddle of the hop": {"energy_over_the_lowest_site_eV": 0.382, "place": "a short bridge", "nearest_neighbours_A": "2 V at 2.26", "height_over_the_clean_slab's_outermost_atom_A": 1.73, "most_displaced_atom_of_the_slab": "V, by 0.16 Å", "adatom's_Bader_charge_e": -0.82, "adatom's_Hirshfeld_moment_muB": 0.0, "change_in_the_work_function_eV": -0.22, "adatom's_rough_share_of_the_motion_along_the_path": 0.92, "atoms_around_the_adatom_A": "Rh 0.00 0.00 0.00; V 1.41 -0.04 -1.77; V -1.41 0.05 -1.77; V -0.41 -2.29 -1.63; V 0.41 2.29 -1.63; V 2.16 -2.42 -1.70; V -2.16 2.43 -1.70; V 0.41 -1.22 -3.73; V -0.41 1.22 -3.73; V -2.96 -2.39 -1.72; V 2.96 2.39 -1.72"}}, "clean_surface": {"work_function_eV": {"PBEsol": 4.88, "r²SCAN+rVV10": 4.93, "RPBE": 4.61}, "top_layer's_d_band_centre_from_the_Fermi_level_eV": {"PBEsol": {"V": 0.76}}, "largest_Hirshfeld_moment_of_an_atom_muB": {"PBEsol": 0.0, "r²SCAN+rVV10": 1.69, "RPBE": 0.61}}, "free_atom": {"moment_muB": {"PBEsol": 3.0, "r²SCAN+rVV10": 3.0, "RPBE": 3.0}}, "notes_on_the_results": {"doubts": ["The clean slab is magnetic in r²SCAN+rVV10 (up to 1.69 μB on an atom) and RPBE (up to 0.61 μB on an atom), but not in PBEsol. That magnetism may be an error of the functional, which its values then carry."]}, "run_times": ["r²SCAN+rVV10 relaxation of a bulk metal in the DFT code (1 atoms): 10 s on 8 vCPUs (AMD EPYC).", "r²SCAN+rVV10 relaxation of a clean slab (64 atoms): 3,314 s on 16 vCPUs (AMD EPYC).", "PBEsol relaxation of a bulk metal in the DFT code (1 atoms): 11 s on 8 vCPUs (AMD EPYC).", "PBEsol relaxation of a clean slab, 2 runs (64 atoms): 143 to 254 s each on 16 vCPUs (AMD EPYC).", "search for sites and paths on the learned potential PET-OMat-S v1.0.0 (65 atoms): 81 s on 8 vCPUs (Intel Xeon).", "PBEsol single points that steer the search in the DFT code, 3 runs (65 atoms): 10 to 15 s each on one H100.", "search for sites and paths on the learned potential PET-OMAD-S v1.0.0, corrected to the DFT points so far, 2 runs (65 atoms): 103 to 127 s each on 8 vCPUs (Intel Xeon).", "PBEsol points that settle a minimum, and its search for lower states, in the DFT code (65 atoms): 32 s on one H100.", "PBEsol points that settle a saddle, and its search for lower states, in the DFT code (65 atoms): 30 s on one H100.", "PBEsol single point of a clean slab, with the search for lower states, in the DFT code (64 atoms): 211 s on 16 vCPUs (AMD EPYC).", "PBEsol states of a free atom in the DFT code (1 atoms): 15 s on 8 vCPUs (AMD EPYC).", "PBEsol single points for the adatom's vibrations in the DFT code, 2 runs (65 atoms): 16 to 21 s each on one H100.", "r²SCAN+rVV10 single point of a clean slab, with the search for lower states, in the DFT code (64 atoms): 367 s on 16 vCPUs (AMD EPYC).", "r²SCAN+rVV10 states of a free atom in the DFT code (1 atoms): 35 s on 8 vCPUs (AMD EPYC).", "r²SCAN+rVV10 points that settle a minimum, and its search for lower states, in the DFT code (65 atoms): 57 s on one H100.", "r²SCAN+rVV10 points that settle a saddle, and its search for lower states, in the DFT code (65 atoms): 59 s on one H100.", "RPBE relaxation of a bulk metal in the DFT code (1 atoms): 10 s on 8 vCPUs (AMD EPYC).", "RPBE relaxation of a clean slab, 2 runs (64 atoms): 353 to 383 s each on 16 vCPUs (AMD EPYC).", "RPBE single point of a clean slab, with the search for lower states, in the DFT code (64 atoms): 347 s on 16 vCPUs (AMD EPYC).", "RPBE states of a free atom in the DFT code (1 atoms): 13 s on 8 vCPUs (AMD EPYC).", "RPBE points that settle a minimum, and its search for lower states, in the DFT code (65 atoms): 46 s on one H100.", "RPBE points that settle a saddle, and its search for lower states, in the DFT code (65 atoms): 41 s on one H100."]}